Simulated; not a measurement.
{"formula": "Ag3In2Ga5", "space_group": "C2/c", "property": "orbital make-up of the electronic states", "method": {"name": "r²SCAN, with Löwdin's projections of the states", "program": "our DFT code", "known_error": "In our tests on 61 crystals, our DFT code and VASP agreed within 0.05 eV on a centre and 1 point on a share nine times in ten, but another choice of orbitals often changes a share by 10 to 60% of itself, and typically moves a centre by 0.1 eV, or by 0.3 for an early metal's d and 0.7 for a metal's p."}, "notes": ["Our DFT code projects the states on free atoms' orbitals, made orthogonal by Löwdin's method, and our own script averages over energy, so counts and shares are approximate.", "A shell's centre is the mean energy of the middle 80% of its filled states, over all its element's atoms, and its marks are the means around their 10% and 90% points. Its count includes its share of the bonds, so a formally empty shell has one too.", "Energies are from the Fermi level, and states are counted down to −12 eV, or −17 for In 5s, In 5p, Ga 4s and Ga 4p. A shell may have gaps between its marks, so its centre is a mean and needn't be a level. Weight in a distant band can pull a mark far out, and the centre too.", "Densities of states are of both spins, and are converged to about 5%, except beside narrow peaks and in dips. Those at the Fermi level are averaged over about 0.1 eV, so beside a steep edge they take in its tail.", "The rest of the states lies in shells that aren't named, such as most elements' outer s, or in no orbital, as between the atoms. Most metals' empty p shells aren't projected on, so their neighbours' counts and shares take in part of that weight.", "These states are calculated without spin–orbit coupling, which would split In 5p."], "caution": "The crystal's structure or ground state is in some doubt; see the notes after the results.", "structure": {"cell": {"a": 11.994, "b": 12.309, "c": 5.798, "beta": 113.65}, "sites": [["Ag", "4e", 0, 0.016, 0.25], ["Ag", "8f", 0.1074, 0.3503, 0.6694], ["In", "8f", 0.1258, 0.2289, 0.1392], ["Ga", "4e", 0, 0.4678, 0.25], ["Ga", "8f", 0.1393, 0.1415, 0.6502], ["Ga", "8f", 0.2411, 0.496, 0.5093]], "relaxed_in": "r²SCAN", "starting_structure": "a calculated one from the Alexandria database"}, "values": {"filled_shells": {"Ag 4d": {"electrons_per_atom": 9.7, "centre_eV": -5.4, "lower_mark_eV": -6.3, "upper_mark_eV": -4.2}, "In 5s": {"electrons_per_atom": 1.3, "centre_eV": -4.44, "lower_mark_eV": -8.1, "upper_mark_eV": -1.0}, "In 5p": {"electrons_per_atom": 1.7, "centre_eV": -3.64, "lower_mark_eV": -8.5, "upper_mark_eV": -0.6}, "Ga 4s": {"electrons_per_atom": 1.2, "centre_eV": -6.16, "lower_mark_eV": -9.8, "upper_mark_eV": -1.5}, "Ga 4p": {"electrons_per_atom": 2.1, "centre_eV": -3.78, "lower_mark_eV": -8.2, "upper_mark_eV": -0.6}}, "states_at_the_fermi_level_per_eV_per_atom": 0.33, "mean_states_per_eV_per_atom_in_ranges_from_the_fermi_level": {"−1.5 to 0 eV": 0.36, "−0.3 to 0 eV": 0.34, "0 to 0.3 eV": 0.32, "0 to 1.5 eV": 0.34}, "shares_at_the_fermi_level_percent": {"Ga 4p": 50, "In 5p": 16, "Ga 4s": 11, "In 5s": 9, "Ag 4d": 6, "the rest": 8}, "states_at_the_fermi_level_per_eV_per_atom_of_its_element": {"Ag 4d": 0.063, "In 5s": 0.14, "In 5p": 0.27, "Ga 4s": 0.073, "Ga 4p": 0.33}}, "ground_state": {"method": "r²SCAN", "program": "our DFT code", "energy_above_hull_meV_per_atom": 89, "magnetic_order": "none"}, "notes_on_the_results": {"notes": ["Within 1.5 eV of the Fermi level the density of states, per eV and atom and averaged over about 0.1 eV, is highest (0.38) at −1.40 eV. Within 1.5 eV of the Fermi level it is lowest (0.31) at +0.95 eV.", "The remaining notes are on the crystal's structure and ground state.", "The crystal's relaxation moved far from the starting structure."]}, "run_times": {"this_property": ["Our DFT code, r²SCAN single point with density of states (20 atoms, 175 k-points, 832-point k-mesh for the density of states): 2.8 min on 16 vCPUs (Intel Xeon)."]}}